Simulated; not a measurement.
{"property": "binding of a point defect to a dislocation", "host": "SiC", "host_structure": "4H", "dislocation": "basal 90° Shockley partial", "burgers_vector": "1/3⟨1-100⟩, 1.78 Å long", "line": "⟨11-20⟩", "glide_plane": "(0001)", "core": "Si core", "form": "glide set, with the double-period reconstruction", "defect": "N in place of Si", "series": ["Substitutes for Si, and its vacancy, at the basal 90° Shockley partial (Si core; double period) in 4H-SiC, by defect", "N in place of Si at the dislocations of 4H-SiC, by dislocation"], "definition": "The defect's energy in the perfect crystal less that at its best place found at the core, each over the same cell without it, so that a positive value means attraction. The defect is defined by the atoms added and removed, and may take any shape. The main value has the Fermi level at the middle of each method's own gap, and on each side the charge that HSE06 makes stable there, among those found. The cores' own bands keep their filling. The guest has left its site and is bonded to Si, as when it changes places with a neighbour, both at the core and in the perfect crystal. No start had the guest and that neighbour far apart, which may be lower still.", "cell": "A periodic cell of 896 atoms, 12.3 Å long along the line, has two straight dislocations of opposite sign, joined by a ribbon of single Shockley stacking fault. Each lies 19 Å from the nearest other, and the cell was strained to cancel its mean stress, except along the line. The two cores are chemically unlike. One dislocation takes the defect.", "method": "Plane-wave PAW DFT in our DFT code, at 0 K, with no vibrations or spin–orbit coupling. Every run has a cutoff of 330 eV (the middle of its fade, and below the program's default for many elements) and Gaussian smearing of 0.01 eV. r²SCAN relaxed the structures, at its own lattice. The values in HSE06 and a dielectric-dependent r²SCAN hybrid (15.1% exact exchange, which is 1/ε∞ in r²SCAN) are single points on those. Each supercell's energy follows our DFT code's search for lower electronic states, magnetic ones included. The reference is a perfect supercell of 896 atoms with the same length along the line. Forces are under 0.02 eV/Å, at the k-point (¼, ¼, ¼). Charged cells have Kumagai and Oba's correction, with r²SCAN's static permittivity (a mean of 10.0), and the two cells are aligned by the potential at the atoms farthest from the cores. A charge counts only where our own test finds its carriers bound to the defect, and not spread through the cell or along a core. A carrier that only a hybrid's own relaxation would trap is missed.", "search": "At the core the learned potential PET-MAD made 64 relaxations, from unlike sites and from random leaps. At each charge of the main search another learned potential relaxed 44 starts. DFT relaxed 53 structures: the lowest of those and some sites picked for their strain or bonding, and at other charges its own lowest and some with a bond opened, and some in which the guest had changed places with a neighbour, on selected bonds only. The perfect crystal was searched likewise, with 15 in DFT, some from such a change of places.", "known_errors": "This kind of calculation missed its small check against measurements. In Si, r²SCAN binds neutral O 44% and neutral B 90% more strongly than measured, and neutral Au 53% more weakly, though measurements average over sites. A weaker check of sites, mostly against images of nitride alloys, passed with 9 of 10: in eight cases in GaN, AlN and diamond (four from one experiment) r²SCAN puts the solute on the observed side of the core, as its size alone would, and in GaN it picks the dislocation that gathers more Al, but not the one that gathers more Mg. Binding energies in other hosts, and the charge levels, are unchecked. In 15 repeats, a cell with 1.8 times the atoms changed r²SCAN's binding by 0.025 eV (3%) on average, and by up to 0.08 eV (20%) for a charged dopant in GaAs. In 5, a longer line changed it by 0.016 eV (1%) on average. In 29 random cases, two searches from different seeds, one twice as wide and neither with exchanges of atoms, gave main values within 0.05 eV in 25. For a vacancy and an interstitial in SiC they differed by 0.6 and 0.7 eV (19 and 66%). In 6 cases the energy at some charge differed by over 0.1 eV, so the other charges and the levels are less sure. On 67 bindings in 14 semiconductors, r²SCAN in VASP differed by 0.024 eV (2%) on average, and at most by 0.18 eV (43%), for Cu in InP. That leaves out five in which VASP ended in another spin state, and those in which it gave no value. In 58 tests of r²SCAN, PBEsol and RPBE on small cells, these settings gave forces within 0.5% of those at 600 eV with the default cores.", "charge": {"at_the_core": 0, "in_the_perfect_crystal": 1}, "binding_energy_eV": {"r²SCAN": 2.13, "HSE06": 1.93, "dielectric-dependent r²SCAN hybrid": 2.21}, "agreement": "All find attraction. They span 0.28 eV, or 13% of their mean size.", "by_charge": {"+2": {"r²SCAN at the core": "3 Si at 1.71–1.81 Å, 1.0 μB, but not stable while the clean core is neutral, so the core itself may hold these carriers", "r²SCAN in the perfect crystal": "not calculated"}, "+1": {"r²SCAN at the core": "3 Si at 1.72–1.80 Å, 0.0 μB", "r²SCAN in the perfect crystal": "3 Si at 1.78 Å, 0.0 μB", "binding_eV": {"r²SCAN": 1.99, "HSE06": 1.89}}, "0": {"r²SCAN at the core": "3 Si at 1.71–1.79 Å, 1.0 μB", "r²SCAN in the perfect crystal": "3 Si at 1.77 Å, 1.0 μB", "binding_eV": {"r²SCAN": 2.19, "HSE06": 2.12}}, "−1": {"r²SCAN at the core": "3 Si at 1.73–1.79 Å, 0.0 μB", "r²SCAN in the perfect crystal": "3 Si at 1.76–1.77 Å, 0.0 μB", "binding_eV": {"r²SCAN": 2.38, "HSE06": 2.31}}, "−2": {"r²SCAN at the core": "1 C + 2 Si at 1.48–1.82 Å, 1.0 μB, but not stable while the clean core is neutral, so the core itself may hold these carriers", "r²SCAN in the perfect crystal": "not calculated"}, "−3": {"r²SCAN at the core": "1 C + 2 Si at 1.48–1.77 Å, 0.0 μB, but not stable while the clean core is neutral, so the core itself may hold these carriers", "r²SCAN in the perfect crystal": "not calculated"}}, "charge_levels": {"about": "Transitions between the charges that count, in eV above the perfect crystal's valence edge, so with no shallow, hydrogen-like ones. HSE06 has only the charges that r²SCAN makes stable, or nearly so, in or near its gap, at the core or in the crystal. The core's are given only within the window in which the clean core stays neutral, as judged by the clean array's bands and by opening a bond to trap two carriers.", "r²SCAN": {"crystal's_gap": 2.61, "in_the_perfect_crystal": {"+1/0": 1.36, "0/−1": 2.48}, "window": [0.48, 2.4], "at_the_core": {"+1/0": 1.16, "0/−1": 2.3}, "binding_eV_with_the_Fermi_level_at_the_window's_ends": [1.99, 2.3]}, "HSE06": {"crystal's_gap": 3.14, "in_the_perfect_crystal": {"+1/0": 1.76, "0/−1": 2.84}, "window": [0.6, 2.91], "at_the_core": {"+1/0": 1.53, "0/−1": 2.65}, "binding_eV_with_the_Fermi_level_at_the_window's_ends": [1.89, 2.31]}}, "by_place": {"about": "r²SCAN's binding at each unlike place that it relaxed, with the charge +1 there and in the perfect crystal. In the crystal the guest has changed places with a neighbour, so a place where it has kept its site is omitted, unless that is the best. Where the guest has left its site, x and y are its own, and the volume is that site's. The crystal has hexagonal and cubic sites, and the reference is the lower, so a place of the other sort includes their difference.", "columns": ["x from the core's middle (Å)", "y", "the clean site's volume (% over the crystal's)", "nearest atoms", "binding (eV)"], "rows": [[0.8, -0.3, 11.1, "3 Si at 1.72–1.80 Å", 1.99], [3.3, -0.2, 12.3, "3 Si at 1.74–1.81 Å", 1.87], [-0.7, -0.2, 11.0, "3 Si at 1.73–1.80 Å", 1.84], [-3.2, -0.2, 14.5, "3 Si at 1.75–1.81 Å", 1.7], [2.3, -2.7, 6.8, "3 Si at 1.78–1.81 Å", 1.38], [3.4, -0.2, 12.3, "3 Si at 1.76–1.82 Å", 1.13], [-3.3, -0.2, 14.5, "3 Si at 1.77–1.83 Å", 1.04], [3.4, -0.2, -4.0, "3 Si at 1.76–1.80 Å", 0.36]]}, "structures_in_r²SCAN": {"about": "Of the main states. Atoms are given in Å from the guest, with z along the line, and at the core y normal to (0001). The crystal's nearest neighbours are 1.89 Å apart. A Löwdin charge depends on its basis, and suits only a comparison of the two places.", "clean_core": {"period_ang": 6.16, "in_6.16_ang_of_line": {"rings_of_3_4_5_or_7_atoms": {"5": 4, "7": 8}, "atoms_without_their_four_usual_neighbours": {"Si bonded to 3 C and 1 Si": 4}}, "shortest_and_longest_bonds_ang": {"Si–C": [1.83, 2.04], "Si–Si": [2.33, 2.33]}, "least_and_greatest_bond_angle_deg": [94, 134]}, "at_the_core": {"ang_from_the_core's_middle": 0.8, "side": "level with its middle", "clean_site's_Voronoi_volume_percent_over_the_crystal's": 11.1, "clean_site's_neighbours": {"C": 3, "Si": 1}, "electron's_potential_energy_at_the_clean_site_over_the_far_atoms'_eV": 0.32, "nearest_atoms": "3 Si at 1.71–1.79 Å", "ang_off_its_site": 2.36, "host_atoms_that_moved_over_0.3_bonds": 1, "Lowdin_charge_e": -0.96, "moment_added_to_the_cell_muB": 1.0, "guest's_Hirshfeld_moment_muB": 0.03, "shape": "The guest has left its site and is bonded to Si, as when it changes places with a neighbour. The clean site is the one that it has left.", "atoms": ["N 0.00 0.00 0.00", "Si -1.07 0.87 -1.01", "Si 1.60 0.74 0.16", "Si -0.56 -1.69 0.22", "C 1.21 -2.39 0.22", "C 2.42 0.16 -1.40", "C -0.27 1.15 2.65", "C 2.43 0.14 1.71", "C -0.72 2.68 -1.23", "Si 2.13 -1.72 -1.35", "C -1.40 0.14 -2.72", "C -1.69 -2.31 -1.25", "C 1.81 2.64 0.24", "Si -3.14 0.88 0.10", "Si 2.14 -1.74 1.76", "C -1.65 -2.24 1.73", "C -0.64 2.54 1.98"]}, "in_the_perfect_crystal": {"nearest_atoms": "3 Si at 1.78 Å", "ang_off_its_site": 2.16, "host_atoms_that_moved_over_0.3_bonds": 1, "Lowdin_charge_e": -0.95, "moment_added_to_the_cell_muB": 0.0, "charge_correction_eV": 0.07, "shape": "The guest has left its site and is bonded to Si, as when it changes places with a neighbour.", "atoms": ["N 0.00 0.00 0.00", "Si 0.20 -1.77 0.00", "Si -0.67 0.68 1.50", "Si -0.67 0.68 -1.50", "C 2.48 0.89 0.00", "C -2.44 0.09 1.55", "C -2.44 0.09 -1.55", "C -0.65 -2.42 1.54", "C -0.65 -2.42 -1.54", "C -0.62 2.57 1.51", "C -0.62 2.57 -1.51", "C 0.26 0.10 3.03", "C 0.26 0.10 -3.03", "C 1.98 -2.39 0.00", "C 2.87 0.22 1.32", "C 2.87 0.22 -1.32", "C 2.11 2.37 0.00"]}}, "run_times": ["r²SCAN relaxation of the host alone in the dipole's cell, with a search for lower electronic states, in our DFT code (896 atoms): 516 s on 32 vCPUs (AMD EPYC).", "a search of a defect's sites and shapes, with the learned potential PET-MAD, 2 runs (896 atoms): 293 to 376 s each on 16 vCPUs (Intel Xeon).", "r²SCAN relaxation of the defect in the dipole's cell, with a search for lower electronic states, in our DFT code, 53 runs (896 atoms): 32 to 167 s each on one H100.", "relaxations with a learned potential, and not DFT, 10 runs (896 atoms): 9 to 17 s each on one shared H100.", "r²SCAN relaxation of the host after the guest has left, in the dipole's cell, with a search for lower electronic states, in our DFT code, 8 runs (896 atoms): 32 to 41 s each on one H100.", "HSE06 single point of the defect in the dipole's cell, with a search for lower electronic states, in our DFT code, 4 runs (896 atoms): 61 to 69 s each on one H100.", "HSE06 single point of the host alone in the dipole's cell, with a search for lower electronic states, in our DFT code (896 atoms): 58 s on one H200.", "r²SCAN relaxation of carriers that the clean core traps, in the dipole's cell, with a search for lower electronic states, in our DFT code, 2 runs (896 atoms): 600 to 648 s each on 32 vCPUs (AMD EPYC).", "HSE06 single point of carriers that the clean core traps, in the dipole's cell, with a search for lower electronic states, in our DFT code (896 atoms): 62 s on one H200.", "dielectric-dependent r²SCAN hybrid single point of the defect in the dipole's cell, with a search for lower electronic states, in our DFT code (896 atoms): 86 s on one H100.", "dielectric-dependent r²SCAN hybrid single point of the host alone in the dipole's cell, with a search for lower electronic states, in our DFT code (896 atoms): 86 s on one H100.", "r²SCAN relaxation of the host alone in the perfect supercell, with a search for lower electronic states, in our DFT code (896 atoms): 455 s on 32 vCPUs (AMD EPYC).", "r²SCAN relaxation of the defect in the perfect supercell, with a search for lower electronic states, in our DFT code, 15 runs (896 atoms): 33 to 74 s each on one H100.", "HSE06 single point of the defect in the perfect supercell, with a search for lower electronic states, in our DFT code, 3 runs (896 atoms): 64 to 81 s each on one H100.", "HSE06 single point of the host alone in the perfect supercell, with a search for lower electronic states, in our DFT code (896 atoms): 61 s on one H200.", "dielectric-dependent r²SCAN hybrid single point of the defect in the perfect supercell, with a search for lower electronic states, in our DFT code (896 atoms): 87 s on one H100.", "dielectric-dependent r²SCAN hybrid single point of the host alone in the perfect supercell, with a search for lower electronic states, in our DFT code (896 atoms): 88 s on one H100."]}